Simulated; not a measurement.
{"formula": "AuSnSe2", "space_group": "R-3m", "property": "Mössbauer parameters", "of": {"nucleus": "119Sn"}, "method": {"name": "r²SCAN+rVV10", "program": "dft", "known_error": "In our tests its isomer shifts missed 27 measured ones by 0.12 mm/s on average, and its splittings were typically a quarter off, and too large for tin(II)."}, "notes": ["The parameters are for atoms at rest. Velocities are for the γ ray of 23.87 keV. The splitting has the sign of eQVzz, for the excited level's tabulated quadrupole moment Q of −132 mb (Stone, IAEA, INDC(NDS)-0833, 2021).", "The isomer shift is against CaSnO₃ or SnO₂, from the density at the nucleus by a straight line that is fitted to the measured shifts of 27 sites. How well it ranks similar crystals hasn't been tested.", "Spin–orbit coupling is left out, which can move the gradients at and beside Au and Sn. In our tests it moved some heavy elements' by next to nothing, and Bi's in Bi₂Se₃ by over half."], "caution": "The crystal's structure or ground state is in some doubt; see the notes after the results.", "values": {"sites": {"Sn": {"isomer_shift_mm_per_s": 2.86, "quadrupole_splitting_mm_per_s": -0.11, "Vzz_1e21_V_per_m2": 1.27, "asymmetry": 0, "Vzz_axis": "along c"}}}, "structure": {"cell": {"a": 4.155, "c": 23.262}, "sites": [["Au", "3a", 0, 0, 0], ["Sn", "3b", 0, 0, 0.5], ["Se", "6c", 0, 0, 0.1022]], "relaxed_in": "r²SCAN+rVV10", "starting_structure": "a calculated one from the Alexandria database"}, "ground_state": {"method": "r²SCAN+rVV10", "program": "dft", "energy_above_hull_meV_per_atom": 195, "magnetic_order": "none"}, "notes_on_the_results": {"notes": ["By Löwdin's projections, Sn's valence shell holds 1.64 s and 1.88 p electrons, of which the p orbital along the axis of Vzz holds 0.62 electrons, and the two across it 0.63 each on average. These counts move charge from anions to cations, so they compare only between sites with like neighbours, and to about 0.03 electron. In our tests an imbalance of under 0.2 electron followed the gradient poorly. In a few test crystals an s electron was worth about +3.6 mm/s of shift, and a p electron −0.4.", "The remaining notes are on the crystal's structure and ground state.", "Another structure of this formula, one built by analogy with a form of AgSnSe₂, in space group R-3m too but with its atoms arranged differently, lies 75 meV per atom below the crystal."]}, "run_times": {"this_property": ["r²SCAN+rVV10 single point with electric field gradients, 2 runs (4 atoms): 10 s (4,000 k-points) and 31 s (10,584 k-points) on 16 vCPUs.", "r²SCAN+rVV10 single point (4 atoms, 2,048 k-points): 36 s on 4 vCPUs (Intel Xeon).", "Together these used 13 vCPU-minutes."]}}